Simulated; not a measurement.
{"formula": "Ni2H", "space_group": "P-3m1", "property": "altermagnetism and spin splitting", "method": {"name": "r²SCAN", "program": "dft", "known_error": "Its classing of a given order agreed with a second analysis for all 137 antiferromagnets in our tests, so it is as sure as the calculated order and structure."}, "caution": "The crystal's structure or ground state is in some doubt; see the notes after the results.", "values": {"is_altermagnet": false, "largest_spin_moment_within_a_sphere_μB": 0.49}, "structure": {"cell": {"a": 2.517, "c": 4.199}, "sites": [["Ni", "2d", "1/3", "2/3", 0.2605], ["H", "1a", 0, 0, 0]], "relaxed_in": "r²SCAN", "starting_structure": "a calculated one from the Materials Project"}, "ground_state": {"method": "r²SCAN", "program": "dft", "energy_above_hull_meV_per_atom": 43, "magnetic_order": "antiferromagnetic"}, "notes_on_the_results": {"notes": ["In the calculated order, spins are parallel out to 2.52 Å, and opposed in all of the Ni–Ni pairs at 2.63 Å and in none at 3.53 Å. The real crystal's pattern can be another.", "It isn't an altermagnet, since a translation takes one spin's atoms to the other's, which makes the two spins' bands the same at every k-point. None of the orders that were searched is one.", "The remaining notes are on the crystal's structure and ground state.", "DFT often gives a metal weak moments that the real one lacks, so this one's may not be real."]}}